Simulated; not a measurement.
{"formula": "C4H12Cl4Se2Te", "space_group": "P2_1/c", "property": "Bader charges", "method": {"name": "r²SCAN+rVV10, with Bader's analysis of the density", "program": "our DFT code", "known_error": "In our tests on over 100 crystals, our DFT code's and VASP's mean charges of an element differed by 0.01 e in the median, and by about 0.3 e at most, in perchlorates, where our DFT code's match a calculation with all the electrons."}, "notes": ["A Bader charge is not an oxidation state: in a salt it's usually smaller, and in an alloy it also counts how the atoms share the space.", "Our own script averages the atoms' charges, and gives any maximum of the density on a bond between two like atoms of a non-metal or metalloid to those atoms.", "The values leave out spin–orbit coupling.", "The remaining notes are on the crystal's structure and ground state.", "With spin–orbit coupling a gap in r²SCAN+rVV10 is usually too narrow, so it needn't be nearer the real one than the gap without."], "caution": "The crystal's structure or ground state is in some doubt; see the notes after the results.", "structure": {"cell": {"a": 6.375, "b": 13.092, "c": 8.559, "beta": 115.63}, "sites": [["C", "4e", 0.1262, 0.231, 0.635], ["C", "4e", 0.4712, 0.1287, 0.372], ["H", "4e", 0.0092, 0.2356, 0.1834], ["H", "4e", 0.0289, 0.2024, 0.5039], ["H", "4e", 0.2327, 0.1705, 0.7191], ["H", "4e", 0.33, 0.1108, 0.4066], ["H", "4e", 0.4163, 0.5631, 0.1095], ["H", "4e", 0.4293, 0.6948, 0.0574], ["Te", "2a", 0, 0, 0], ["Se", "4e", 0.3392, 0.1644, 0.1276], ["Cl", "4e", 0.1167, 0.536, 0.2575], ["Cl", "4e", 0.2989, 0.6266, 0.6931]], "relaxed_in": "r²SCAN+rVV10", "starting_structure": "a measured one from the Crystallography Open Database"}, "values": {"mean_charges_e": {"C": -0.25, "H": 0.09, "Te": 1.54, "Se": 0.33, "Cl": -0.58}, "mean_basin_volumes_Å3": {"C": 11.3, "H": 6.2, "Te": 19.1, "Se": 25.6, "Cl": 32.9}}, "ground_state": {"method": "r²SCAN+rVV10", "program": "our DFT code", "energy_above_hull_meV_per_atom": 27, "magnetic_order": "none"}, "notes_on_the_results": {"notes": ["The remaining notes are on the crystal's structure and ground state.", "In our tests on crystals of molecules, so narrow a gap in r²SCAN+rVV10 was typically 25 to 40% narrower than HSE06's, which may itself be too narrow."]}, "run_times": {"this_property": ["Our DFT code, r²SCAN+rVV10 single point with Bader charges (46 atoms, 60 k-points): 22 s on 16 vCPUs (AMD EPYC)."]}}